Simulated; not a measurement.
{"formula": "ScAl", "space_group": "Pm-3m", "property": "core-level shift in X-ray photoemission", "of": {"line": "Sc 2p", "reference": "scandium, in space group 194"}, "method": {"name": "r²SCAN without spin–orbit coupling, with a core electron lifted to the Fermi level on one atom in a supercell of 32 atoms, and the valence electrons relaxed (ΔSCF). Our own script subtracts the reference crystal's result", "program": "VASP 6.6.1", "known_error": "In our tests on 43 lines of metals it missed the measured shifts by 0.3 eV on average, and Pd's and Pt's in intermetallics were about 0.6 too high."}, "notes": ["A positive shift is a higher binding energy than the reference's. The initial-state part is from the level's depth in the ground state, and the screening part is positive where the hole is screened less well than in the reference. Satellites, vibrations and surfaces are left out.", "The level's depth is from the crystal's own cell, and the screening part from two runs of the supercell with the same settings, with the hole and without. There the hole's atom is a species of its own, and the others may have softer PAW files.", "The reference was calculated at its measured structure.", "The remaining notes are on the crystal's structure and ground state.", "A real form can lie above another if it is made at high pressure or temperature. DFT can also misrank two forms, as r²SCAN puts rutile above anatase, and hcp Co above bcc."], "caution": "The crystal's structure or ground state is in some doubt; see the notes after the results.", "structure": {"cell": {"a": 3.37}, "sites": [["Sc", "1a", 0, 0, 0], ["Al", "1b", 0.5, 0.5, 0.5]], "relaxed_in": "r²SCAN", "starting_structure": "a calculated one from the Materials Project"}, "values": {"binding_energy_from_the_fermi_level_eV": 398.48, "binding_energy_shift_eV": 0.18, "initial_state_part_eV": 0.04, "screening_part_eV": 0.14, "counted_from": "the Fermi level", "reference_counted_from": "the Fermi level"}, "ground_state": {"method": "r²SCAN", "program": "our DFT code", "energy_above_hull_meV_per_atom": 6, "magnetic_order": "none"}, "notes_on_the_results": {"notes": ["The remaining notes are on the crystal's structure and ground state.", "The crystal lies 6 meV per atom above another structure of this formula, one from OQMD in space group Pbam."]}, "run_times": {"this_property": ["VASP, r²SCAN ground state with its core levels, 2 runs (2 atoms): 16 s (5,488 k-points) and 26 s (5,200 k-points) on 16 vCPUs (AMD EPYC).", "VASP, r²SCAN ΔSCF core-level binding energy from a ground state and a core-hole run, 2 runs: 5.6 min (32 atoms, 4×4×4 k-mesh) and 11 min (36 atoms, 48 k-points) on 16 vCPUs (Intel Xeon).", "Together these used 4.6 vCPU-hours.", "Its runs, timed or not, include those on its reference."]}}